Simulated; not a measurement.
{"formula": "Mo2S3", "space_group": "P2_1/m", "property": "Bader charges", "method": {"name": "r²SCAN, with Bader's analysis of the density", "program": "our DFT code", "known_error": "In our tests on over 100 crystals, our DFT code's and VASP's mean charges of an element differed by 0.01 e in the median, and by about 0.3 e at most, in perchlorates, where our DFT code's match a calculation with all the electrons."}, "notes": ["Sites are numbered by element in the order of the structure's list, and are given only where an element's atoms differ by 0.05 e or more.", "A Bader charge is not an oxidation state: in a salt it's usually smaller, and in an alloy it also counts how the atoms share the space.", "Our own script averages the atoms' charges, and gives any maximum of the density on a bond between two like atoms of a non-metal or metalloid to those atoms.", "Electrons between the atoms, as in an electride, count as an atom's unless the density has a maximum there."], "caution": "The crystal's structure or ground state is in some doubt; see the notes after the results.", "structure": {"cell": {"a": 6.139, "b": 3.208, "c": 8.695, "beta": 102.68}, "sites": [["Mo", "2e", 0.1072, 0.25, 0.1232], ["Mo", "2e", 0.3148, 0.25, 0.511], ["S", "2e", 0.5042, 0.25, 0.3044], ["S", "2e", 0.7266, 0.25, 0.0142], ["S", "2e", 0.9706, 0.25, 0.6578]], "relaxed_in": "r²SCAN", "starting_structure": "a measured one from the Crystallography Open Database"}, "values": {"mean_charges_e": {"Mo": 1.22, "S": -0.81}, "charges_of_unlike_sites_e": {"S1": -0.8, "S2": -0.68, "S3": -0.96}, "mean_basin_volumes_Å3": {"Mo": 12.9, "S": 19.2}}, "ground_state": {"method": "r²SCAN", "program": "our DFT code", "energy_above_hull_meV_per_atom": 63, "magnetic_order": "ferromagnetic"}, "notes_on_the_results": {"notes": ["The remaining notes are on the crystal's structure and ground state.", "DFT often gives a metal weak moments that the real one lacks, so this one's may not be real."]}, "run_times": {"this_property": ["Our DFT code, r²SCAN single point with Bader charges (10 atoms, 528 k-points, spin-polarised): 24 s on 16 vCPUs (AMD EPYC)."]}}